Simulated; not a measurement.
{"formula": "CaPdCu2Si", "space_group": "Imm2", "property": "band gap", "method": {"name": "HSE06, without phonons or spin–orbit coupling", "program": "dft", "known_error": "In our tests HSE06 closed several narrow gaps, of up to 0.3 eV, and an optical one of 0.75 eV. A zero can also be false where the real crystal has a lower symmetry."}, "values": {"band_gap_eV": 0.0}, "structure": {"cell": {"a": 3.968, "b": 4.1, "c": 10.224}, "sites": [["Ca", "2a", 0, 0, 0], ["Pd", "2b", 0, 0.5, 0.249], ["Cu", "2a", 0, 0, 0.3976], ["Cu", "2b", 0, 0.5, 0.7448], ["Si", "2a", 0, 0, 0.6238]], "relaxed_in": "r²SCAN", "starting_structure": "a calculated one from the Alexandria database"}, "ground_state": {"method": "r²SCAN", "program": "dft", "energy_above_hull_meV_per_atom": 96, "band_gap_eV": 0.0, "magnetic_order": "none"}, "run_times": {"this_property": ["HSE06 single point with band energies (5 atoms, 243 k-points, bands at 9 k-points): 20 s on 16 vCPUs (AMD EPYC)."]}}